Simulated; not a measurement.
{"formula": "ZnAl2O4", "space_group": "Fd-3m", "property": "the optical frequencies, with the atoms that move in each", "method": {"name": "lattice dynamics at Γ, starting from the crystal as relaxed in rev-vdW-DF2", "program": "VASP 6.6.1", "run_in": "rev-vdW-DF2", "as_run": ["VASP calculated the vibrations at Γ from displacements in rev-vdW-DF2, for the relaxed crystal."], "in_general": "The harmonic frequencies at the zone centre of the primitive cell are calculated in the ground state's own method and magnetic order, for a metal or an insulator. They leave out the longitudinal shift, anharmonicity and the rest of the zone, so they can't show that a crystal is stable. Against 15 or more crystals' measurements, r²SCAN's and HSE06's highest frequency was typically 2 or 3% off, more if soft. Our DFT code gives the force constants, or VASP the forces on displaced atoms, from which our own scripts take them. The scripts impose the crystal's symmetry and the acoustic sum rule, and find the modes."}, "notes": ["VASP calculated the vibrations at Γ from displacements in rev-vdW-DF2, for the relaxed crystal."], "structure": {"origin_choice": 2, "cell": {"a": 8.132}, "sites": [["Zn", "8a", 0.125, 0.125, 0.125], ["Al", "16d", 0.5, 0.5, 0.5], ["O", "32e", 0.2642, 0.2642, 0.2642]], "relaxed_in": "rev-vdW-DF2", "starting_structure": "a measured one from the Crystallography Open Database"}, "values": {"lowest_optical_vibration_at_Γ_in_cm⁻¹": 188, "highest_vibration_at_Γ_without_the_longitudinal_shift_in_cm⁻¹": 749}, "notes_on_the_results": {"notes": ["Optical vibrations at Γ in cm⁻¹, each with the element that has the largest share of its kinetic energy: 188 (×3, 94% Zn), 212 (×3, 56% Zn), 246 (×3, 79% Al), 353 (×3, 100% O), 385 (×2, 99% Al), 411 (×2, 100% O), 460 (×3, 79% O), 471 (×3, 61% Al), 489 (×3, 95% O), 531 (×3, 52% O), 584 (×2, 99% O), 635 (×3, 99% O), 638 (×3, 55% O), 652 (99% Al), 742 (99% O), 749 (100% O). In a polar crystal these are the transverse frequencies.", "Each element's frequency in cm⁻¹, if one of its atoms moved in every primitive cell, all in step, with the other atoms held, as a root mean square over sites and directions: Zn 219, Al 442 and O 513. The root mean square of all the frequencies at Γ, with the three acoustic ones as zero, is 462 cm⁻¹."]}, "run_times": {"this_calculation": ["VASP, rev-vdW-DF2 forces in one displaced cell for Γ phonons, 4 runs (14 atoms, 4×4×4 k-mesh): 56 to 94 s each on 16 vCPUs (AMD EPYC), summing to 5.1 min."]}}